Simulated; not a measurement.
{"formula": "NaBaP", "space_group": "P-62m", "property": "relaxed structure and formation energy", "method": {"name": "r²SCAN+rVV10", "program": "dft", "known_error": "On compounds with a large volume per atom in our tests, it missed measured formation enthalpies by 0.06 eV per atom and volumes by 1.7% on average. Its competing phases and elements may have used any of our builds. Put on one zero, their energies agreed within 0.13 meV per atom in nine of ten, but about one magnetic run in fifty ended in another state."}, "notes": ["A learned potential took the relaxation's first steps, and DFT finished it. No distortion of lower symmetry was looked for, except any that an order of spins or orbitals brings, so the crystal may be unstable against one.", "The hull is built from a list of measured and predicted phases of these elements, in the same method. Most of those were relaxed by a learned potential and then loosely by DFT, which in a few left the potential's cell as it was.", "A label such as P1 counts that element's sites, in the structure's order.", "The formation energy is relative to bcc Na, bcc Ba and black P (measured enthalpies usually start from red P or else from white P, which lies higher).", "The gap in r²SCAN+rVV10 is typically 20 to 30% too narrow, by our tests."], "values": {"formation_energy_eV_per_atom": -0.991, "energy_above_hull_meV_per_atom": 0, "cohesive_energy_eV_per_atom": 3.29, "band_gap_eV": 1.21, "gap_is_direct": true, "least_direct_gap_eV": 1.21, "density_g_per_cm3": 3.77, "volume_Å3_per_atom": 28.06, "magnetic_order": "none", "dimensions_of_bonding": 3, "is_polar": false, "nearest_neighbours_Å": {"Na–P": 3.02, "Ba–P": 3.27}, "neighbours": {"Na": "4 P (2 at 3.02 and 2 at 3.06 Å) [NaP₄ tetrahedron, angles 96 to 115°]", "Ba": "5 P (1 at 3.27 and 4 at 3.33 Å) [BaP₅ square pyramid]", "P1": "6 Na at 3.02 Å and 3 Ba at 3.27 Å", "P2": "3 Na at 3.06 Å and 6 Ba at 3.33 Å [PNa₃Ba₆ tricapped trigonal prism]"}, "shortest_distances_of_other_pairs_Å": {"Na–Na": 3.31, "Na–Ba": 3.59}, "lowest_mixture_of_other_formulas": [{"formula": "Na4BaP2", "space_group": "R-3m", "share_of_atoms": 0.583, "formation_energy_eV_per_atom": -0.671, "structure_is_from": "Alexandria"}, {"formula": "Ba3P2", "space_group": "I-42d", "share_of_atoms": 0.417, "formation_energy_eV_per_atom": -1.259, "structure_is_from": "the Materials Project"}], "energy_above_that_mixture_meV_per_atom": -75}, "measured": ["Measured at an unlisted temperature: a = 7.940 Å and c = 4.676 Å (Zeitschrift für Kristallographie 211, 191, 1996; COD 8104015). The relaxed volume is 1.1% smaller. In the measured cell, the relaxed fractional coordinates put every atom within 0.03 Å of its measured place.", "Measured: volume 28.37 Å³/atom (diffraction)."], "structure": {"cell": {"a": 7.902, "c": 4.67}, "sites": [["Na", "3f", 0.2417, 0, 0], ["Ba", "3g", 0.5859, 0, 0.5], ["P", "1b", 0, 0, 0.5], ["P", "2c", "1/3", "2/3", 0]], "relaxed_in": "r²SCAN+rVV10", "before_relaxation": {"source": "a measured one from the Crystallography Open Database", "space_group": "P-62m", "cell": {"a": 7.94, "c": 4.676}, "sites": [["Na", "3f", 0.238, 0, 0], ["Ba", "3g", 0.5852, 0, 0.5], ["P", "1b", 0, 0, 0.5], ["P", "2c", "1/3", "2/3", 0]]}}, "notes_on_the_results": {"notes": ["Through its 4 P, Na shares edges with 2 Na and 6 Ba, and corners with 10 Na (Na–P–Na 101 to 143°) and 6 Ba. Through its 5 P, Ba shares edges with 6 Na and 6 Ba, and corners with 6 Na and 10 Ba (Ba–P–Ba 120 to 138°).", "Learned potentials relaxed some other structures of this formula and put them higher, and DFT didn't calculate them. The nearest is in space group P6_3/mmc, and is estimated to lie about 60 meV per atom higher.", "The relaxed crystal is itself among the listed phases, one from the Materials Project, and the Materials Project or the COD lists a sample in its space group.", "No moments survive from a start with parallel spins.", "The band gap is direct, at Γ."]}, "run_times": {"relaxation_and_ground_state": ["r²SCAN+rVV10 single point, 2 runs (9 atoms): 10 s (45 k-points, spin-polarised) and 12 s (200 k-points) on 4 vCPUs (AMD EPYC).", "r²SCAN+rVV10 relaxation (9 atoms, 45 k-points, 5 steps): 12 s on 4 vCPUs (AMD EPYC).", "r²SCAN+rVV10 single point with band energies, 2 runs (9 atoms, 45 k-points): 6 s (bands at 3 k-points) and 15 s (bands at 52 k-points) on 4 vCPUs (AMD EPYC).", "Together these used 3.7 vCPU-minutes."]}}